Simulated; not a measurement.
{"formula": "BaNi2In3", "space_group": "Cmcm", "property": "relaxed structure and formation energy", "method": {"name": "r²SCAN", "program": "dft", "known_error": "On alloys and other crystals with few anions or none in our tests, it missed measured formation enthalpies by 0.05 eV per atom and volumes by 1.5% on average. Its competing phases and elements may have used any of our builds. Put on one zero, their energies agreed within 0.13 meV per atom in nine of ten, but about one magnetic run in fifty ended in another state."}, "notes": ["A learned potential took the relaxation's first steps, and DFT finished it. No distortion of lower symmetry was looked for, except any that an order of spins or orbitals brings, so the crystal may be unstable against one.", "The hull is built from a list of measured and predicted phases of these elements, in the same method. Most of those were relaxed by a learned potential and then loosely by DFT, which in a few left the potential's cell as it was.", "In our tests the cohesive energies of 22 transition metals missed by 0.4 eV per atom on average, and a compound carries its elements' errors in proportion.", "The states at the Fermi level are averaged over about 0.1 eV.", "A label such as In1 counts that element's sites, in the structure's order.", "The formation energy is relative to bcc Ba, ferromagnetic fcc Ni and tetragonal In.", "Our list of phases has no other structure of this formula, so none was compared."], "values": {"formation_energy_eV_per_atom": -0.33, "energy_above_hull_meV_per_atom": 72, "cohesive_energy_eV_per_atom": 3.42, "band_gap_eV": 0.0, "states_at_fermi_level_per_eV_per_atom": 0.61, "unenhanced_sommerfeld_coefficient_mJ_per_K2_per_mol_of_atoms": 1.45, "density_g_per_cm3": 7.54, "volume_Å3_per_atom": 22.0, "magnetic_order": "none", "dimensions_of_bonding": 3, "is_polar": false, "nearest_neighbours_Å": {"Ni–In": 2.58, "Ba–In": 3.48}, "neighbours": {"Ba": "11 In at 3.48 to 3.82 Å, 2 Ba at 3.72 Å and 8 Ni (4 at 3.92 and 4 at 3.97 Å)", "Ni": "6 In (2 at 2.58, 2 at 2.67 and 2 at 2.73 Å), 2 Ni at 2.77 Å and 4 Ba (2 at 3.92 and 2 at 3.97 Å)", "In1": "4 Ni at 2.67 Å, 4 In (2 at 2.93 and 2 at 2.98 Å) and 3 Ba (1 at 3.48 and 2 at 3.65 Å)", "In2": "4 Ni (2 at 2.58 and 2 at 2.73 Å), 3 In (1 at 2.93 and 2 at 3.03 Å) and 4 Ba (1 at 3.59, 2 at 3.65 and 1 at 3.82 Å)"}, "lowest_mixture_of_other_formulas": [{"formula": "BaIn2", "space_group": "Imma", "share_of_atoms": 0.5, "formation_energy_eV_per_atom": -0.655, "structure_is_from": "the Materials Project"}, {"formula": "NiIn", "space_group": "P6/mmm", "share_of_atoms": 0.333, "formation_energy_eV_per_atom": -0.222, "structure_is_from": "the Materials Project"}, {"formula": "Ni", "share_of_atoms": 0.167}], "energy_above_that_mixture_meV_per_atom": 72}, "structure": {"cell": {"a": 11.435, "b": 8.33, "c": 5.544}, "sites": [["Ba", "4c", 0, 0.1487, 0.25], ["Ni", "8e", 0.3064, 0, 0], ["In", "4c", 0, 0.5658, 0.25], ["In", "8g", 0.2014, 0.7823, 0.25]], "relaxed_in": "r²SCAN", "before_relaxation": {"source": "a calculated one from the Alexandria database", "space_group": "Cmcm", "cell": {"a": 11.572, "b": 8.397, "c": 5.62}, "sites": [["Ba", "4c", 0, 0.1514, 0.25], ["Ni", "8e", 0.3071, 0, 0], ["In", "4c", 0, 0.5668, 0.25], ["In", "8g", 0.2005, 0.784, 0.25]]}}, "notes_on_the_results": {"notes": ["No lower state came from starting with parallel or opposed spins."]}, "run_times": {"relaxation_and_ground_state": ["The learned potential PET-OMat, first guess at the structure, which DFT may not use (12 atoms): 8 s on 4 vCPUs (AMD EPYC).", "r²SCAN single point, 8 runs (12 atoms): from 15 s (120 k-points, light settings) to 95 s (120 k-points, spin-polarised, light settings) on 4 vCPUs (Intel Xeon), summing to 6.9 min.", "r²SCAN single point, 4 runs: from 11 s (12 atoms, 360 k-points) to 41 s (24 atoms, 80 k-points, spin-polarised, light settings) on 16 vCPUs, summing to 1.8 min.", "r²SCAN relaxation (12 atoms, 160 k-points, 5 steps): 9 s on 16 vCPUs (AMD EPYC).", "r²SCAN single point with band energies (12 atoms, 192 k-points, bands at 144 k-points): 37 s on 16 vCPUs (Intel Xeon).", "Together these used 69 vCPU-minutes."]}}